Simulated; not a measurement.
{"formula": "SrCuVO4(OH)", "space_group": "P2_12_12_1", "property": "relaxed structure and formation energy", "method": {"name": "r²SCAN", "program": "dft", "known_error": "On oxides and halides in our tests, it missed measured formation enthalpies by 0.07 eV per atom and volumes by 1% on average. Its competing phases and elements may have used any of our builds. Put on one zero, their energies agreed within 0.13 meV per atom in nine of ten, but about one magnetic run in fifty ended in another state."}, "notes": ["A learned potential took the relaxation's first steps, and DFT finished it. No distortion of lower symmetry was looked for, except any that an order of spins or orbitals brings, so the crystal may be unstable against one.", "The hull is built from a list of measured and predicted phases of these elements, in the same method. Most of those were relaxed by a learned potential and then loosely by DFT, which in a few left the potential's cell as it was.", "In our tests the cohesive energies of 22 transition metals missed by 0.4 eV per atom on average, and a compound carries its elements' errors in proportion.", "A label such as O1 counts that element's sites, in the structure's order.", "Our list of phases has no other structure of this formula, so none was compared.", "Its gap is called direct or indirect in the zone of the magnetic cell, which is twice as large as the crystal's primitive cell and folds its bands.", "r²SCAN can choose the wrong magnetic order, or give one to a crystal that really has none."], "caution": "Some of these results are doubtful; see the notes after them.", "values": {"formation_energy_eV_per_atom": -2.216, "energy_above_hull_meV_per_atom": 0, "cohesive_energy_eV_per_atom": 5.2, "band_gap_eV": 1.45, "gap_is_direct": true, "least_direct_gap_eV": 1.45, "density_g_per_cm3": 4.39, "volume_Å3_per_atom": 11.9, "magnetic_order": "antiferromagnetic", "kind_of_order_is_decided_in_this_method": true, "net_moment_μB_per_formula_unit": 0.0, "dimensions_of_bonding": 3, "is_polar": false, "nearest_neighbours_Å": {"O–H": 0.98, "V–O": 1.7, "Cu–O": 1.91, "Sr–O": 2.51}, "neighbours": {"Sr": "8 O at 2.51 to 2.74 Å", "Cu": "6 O (4 at 1.91 to 2.04 and 2 at 2.41 to 2.53 Å) [CuO₆ octahedron, uneven bonds, angles 83 to 98°]", "V": "4 O (3 at 1.70 and 1 at 1.79 Å) [VO₄ tetrahedron, angles 104 to 114°]", "O1": "1 H at 0.98 Å, 2 Cu at 1.91 Å (Cu–O–Cu 101°) and 1 Sr at 2.58 Å", "O2": "1 V at 1.79 Å, 2 Cu at 2.04 Å and 1 Sr at 2.70 Å", "O3": "1 V at 1.70 Å and 2 Sr at 2.62 and 2.74 Å", "O4 and O5": "1 V at 1.70 Å, 1 Cu at 2.41 to 2.53 Å and 2 Sr at 2.51 to 2.61 Å", "H": "1 O at 0.98 Å, facing 1 O at 1.75 Å (O–H···O 173°)"}, "shortest_distances_of_other_pairs_Å": {"Cu–Cu": 2.94, "Sr–V": 3.32, "Cu–V": 3.44, "Sr–Cu": 3.53}, "lowest_mixture_of_other_formulas": [{"formula": "Sr2V2O7", "space_group": "P-1", "share_of_atoms": 0.611, "formation_energy_eV_per_atom": -3.033, "structure_is_from": "the Materials Project"}, {"formula": "CuO", "space_group": "C2/c", "share_of_atoms": 0.222, "formation_energy_eV_per_atom": -0.771, "structure_is_from": "the Materials Project"}, {"formula": "H2O", "space_group": "Cmc2_1", "share_of_atoms": 0.167, "formation_energy_eV_per_atom": -1.045, "structure_is_from": "the Materials Project"}], "energy_above_that_mixture_meV_per_atom": -17}, "structure": {"cell": {"a": 5.869, "b": 7.535, "c": 9.684}, "sites": [["Sr", "4a", 0.0231, 0.1352, 0.1739], ["Cu", "4a", 0.2503, 0.2536, 0.499], ["V", "4a", 0.0112, 0.6092, 0.6676], ["O", "4a", 0.0028, 0.1084, 0.4396], ["O", "4a", 0.0033, 0.9256, 0.9487], ["O", "4a", 0.0581, 0.7872, 0.5643], ["O", "4a", 0.2351, 0.1328, 0.7426], ["O", "4a", 0.2384, 0.604, 0.7757], ["H", "4a", 0.0119, 0.995, 0.4895]], "relaxed_in": "r²SCAN", "before_relaxation": {"source": "a calculated one from the Materials Project", "space_group": "P2_12_12_1", "cell": {"a": 5.946, "b": 7.625, "c": 9.863}, "sites": [["Sr", "4a", 0.0214, 0.1352, 0.1733], ["Cu", "4a", 0.249, 0.2525, 0.4995], ["V", "4a", 0.0099, 0.6094, 0.666], ["O", "4a", 0.0008, 0.1106, 0.4363], ["O", "4a", 0.0034, 0.9249, 0.9509], ["O", "4a", 0.052, 0.7898, 0.5618], ["O", "4a", 0.2374, 0.1297, 0.7436], ["O", "4a", 0.2414, 0.6044, 0.7721], ["H", "4a", 0.0078, 0.9973, 0.4859]]}}, "notes_on_the_results": {"notes": ["Through its 8 O, Sr shares edges with 2 Sr, 4 Cu and 2 V, and corners with 2 Sr and 3 V. Through its 6 O, Cu shares edges with 4 Sr and 2 Cu, and corners with 4 V. Through its 4 O, V shares edges with 2 Sr, and corners with 3 Sr and 4 Cu.", "The formation energy is relative to fcc Sr (ferromagnetic in r²SCAN, unlike the real metal; the moments lower that metal by about 8 meV per Sr atom), fcc Cu, bcc V, O₂ molecules and H₂ molecules.", "The relaxed crystal is itself among the listed phases, one from the Materials Project, and the Materials Project or the COD lists a sample in its space group.", "Without a U, the gap in r²SCAN of a compound with moments on an open d shell can be several times too narrow."]}, "run_times": {"relaxation_and_ground_state": ["The learned potential PET-OMat, first guess at the structure, which DFT may not use (36 atoms): 14 s on 4 vCPUs (AMD EPYC).", "r²SCAN single point, 4 runs (36 atoms, 24 k-points): from 22 s (light settings) to 53 s (spin-polarised) on 4 vCPUs (AMD EPYC), summing to 2.6 min.", "r²SCAN single point, 18 runs (spin-polarised): from 14 s (36 atoms, 24 k-points, light settings) to 1.9 min (72 atoms, 64 k-points) on 16 vCPUs (AMD EPYC), summing to 11 min.", "r²SCAN relaxation, 2 runs (spin-polarised): 28 s (36 atoms, 24 k-points, 7 steps) and 62 s (72 atoms, 12 k-points, 5 steps) on 16 vCPUs (AMD EPYC).", "r²SCAN single point with band energies, 2 runs (72 atoms, 64 k-points, spin-polarised): 2.2 min (bands at 5 k-points) and 3.4 min (bands at 58 k-points) on 16 vCPUs (AMD EPYC).", "Together these used 5.1 vCPU-hours."]}}